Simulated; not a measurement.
{"formula": "CrSbO4", "space_group": "Cmmm", "property": "lattice thermal conductivity", "of": {"temperature_K": 300}, "method": {"name": "the phonons' Boltzmann equation with three-phonon, four-phonon and isotope scattering but none by spins, and wave-like tunnelling between branches, on forces from r²SCAN+U", "program": "The DFT code, phono3py 4.13 and FourPhonon 1.3, with our own scripts for the force constants", "known_error": "In our test of r²SCAN near 300 K on 44 crystals that are bonded in three dimensions, it lay typically 13% above single crystals' measured values and 50% above polycrystals', and one in ten was off by a factor of 2. None of those was a metal or a magnet, or held hydrogen."}, "notes": ["The conductivity is a mean over directions, for the perfect lattice as it is at 0 K, whether or not that survives to this temperature.", "The force constants were fitted to the forces in 76 randomly displaced supercells, with Born charges found by perturbation theory with PBEsol+U, on the crystal as relaxed in that, with a U of 2.8 eV on Cr.", "The strongest bonds set the cubic forces' share, which says little of a loosely held atom.", "The carriers' medians are weighted by the heat that each mode carries, and that of the free path needn't be the product of the other two. These medians follow whichever modes still carry the heat, so more scattering can raise them.", "The carriers' speed along a direction is only its part that way, and the figures that name no direction are of the mean.", "Branches are counted from the lowest at each wavevector.", "The phonons' mesh has 2,142 wavevectors, and a listed mode's share of the heat is that of all its equivalent wavevectors together. The modes nearest Γ also stand for the longer waves that the mesh misses, so their shares, and those of the lowest frequencies, depend on the mesh.", "The grains' walls are taken to scatter every phonon. The values by axis within one grain include tunnelling.", "The crystal is taken as perfectly ordered, and any mixing of its elements on one kind of site, as in a solid solution, would usually lower the conductivity, and greatly if their masses differ widely.", "An element's sites are numbered in the order in which the structure lists them.", "The heat capacity and the diffusivity too are the vibrations' alone.", "Wavevectors q are in the reciprocal axes of the conventional cell.", "The values leave out spin–orbit coupling.", "The remaining notes are on the crystal's structure and ground state.", "In our tests on oxides, the gap in r²SCAN with a U missed measured ones by 0.5 eV on average, and was about as often too wide as too narrow.", "r²SCAN+U can choose the wrong magnetic order, or give one to a crystal that really has none."], "values": {"conductivity_W_per_m_K": 52, "conductivity_by_axis_W_per_m_K": {"a": 46, "b": 35, "c": 75}, "isotopically_pure_conductivity_W_per_m_K": 53, "conductivity_in_100_nm_grains_W_per_m_K": 25, "conductivity_by_axis_within_one_100_nm_grain_W_per_m_K": {"a": 20, "b": 17, "c": 39}, "frequency_below_which_heat_is_carried_in_100_nm_grains_cm-1": {"50%": 159, "90%": 325}, "percent_of_heat_by_the_lowest_three_branches_in_100_nm_grains": 64, "lattice_thermal_diffusivity_mm2_per_s": 19, "isochoric_heat_capacity_MJ_per_m3_K": 2.71, "heat_carriers": {"median_free_path_nm": 93, "median_speed_km_per_s": 4.2, "median_lifetime_ps": 22, "percent_of_heat_capacity_that_carries_half_the_heat": 2.1}, "heat_carriers_along_the_best_direction": {"median_speed_km_per_s": 3.8, "median_lifetime_ps": 16, "percent_of_heat_capacity_that_carries_half_the_heat": 1.8}, "heat_carriers_along_the_worst_direction": {"median_speed_km_per_s": 2.8, "median_lifetime_ps": 22, "percent_of_heat_capacity_that_carries_half_the_heat": 1.0}, "frequency_below_which_heat_is_carried_cm-1": {"50%": 115, "90%": 270}, "percent_of_heat_by_frequency_cm-1": {"0 to 50": 15, "50 to 100": 28, "100 to 150": 24, "150 to 200": 12, "200 to 250": 8, "250 to 300": 5, "300 to 350": 4, "over 350": 4}, "percent_of_heat_by_branch": {"1": 30, "2": 25, "3": 24, "4": 6, "5": 4, "6": 2, "7 to 18": 9}, "modes_that_carry_the_most_heat": [{"branch": 3, "at": "q = (0, 0, 1/17)", "equivalent_wavevectors": 2, "frequency_cm-1": 57, "speed_km_per_s": 8.9, "lifetime_ps": 170, "percent_of_heat": 2.8}, {"branch": 3, "at": "q = (1/9, 1/7, 1/17)", "equivalent_wavevectors": 8, "frequency_cm-1": 85, "speed_km_per_s": 7.7, "lifetime_ps": 46, "percent_of_heat": 1.8}, {"branch": 3, "at": "q = (1/9, 0, 1/17)", "equivalent_wavevectors": 4, "frequency_cm-1": 75, "speed_km_per_s": 8.5, "lifetime_ps": 65, "percent_of_heat": 1.6}, {"branch": 1, "at": "q = (1/9, 1/7, 1/17)", "equivalent_wavevectors": 8, "frequency_cm-1": 48, "speed_km_per_s": 4.2, "lifetime_ps": 140, "percent_of_heat": 1.6}, {"branch": 2, "at": "q = (1/9, 0, 0)", "equivalent_wavevectors": 2, "frequency_cm-1": 28, "speed_km_per_s": 4.7, "lifetime_ps": 370, "percent_of_heat": 1.5}, {"branch": 1, "at": "q = (0, 1/7, 1/17)", "equivalent_wavevectors": 4, "frequency_cm-1": 36, "speed_km_per_s": 4.4, "lifetime_ps": 190, "percent_of_heat": 1.4}, {"branch": 2, "at": "q = (0, 0, 1/17)", "equivalent_wavevectors": 2, "frequency_cm-1": 31, "speed_km_per_s": 4.9, "lifetime_ps": 280, "percent_of_heat": 1.4}, {"branch": 2, "at": "q = (1/9, 0, 1/17)", "equivalent_wavevectors": 4, "frequency_cm-1": 46, "speed_km_per_s": 5.3, "lifetime_ps": 140, "percent_of_heat": 1.3}], "heat_capacity_weighted_anharmonic_linewidth_percent_of_frequency": 0.59, "cubic_forces_at_classical_thermal_displacements_percent_of_harmonic": 13, "four_phonon_percent_of_heat_carrying_phonons_scattering": 4, "tunnelling_percent_of_conductivity": 0}, "structure": {"cell": {"a": 6.391, "b": 6.563, "c": 3.09}, "sites": [["Cr", "2a", 0, 0, 0], ["Sb", "2c", 0.5, 0, 0.5], ["O", "4h", 0.1948, 0, 0.5], ["O", "4i", 0, 0.3049, 0]], "relaxed_in": "r²SCAN+U (U = 1 eV on Cr)", "starting_structure": "a calculated one from the Materials Project"}, "ground_state": {"method": "r²SCAN+U", "program": "dft", "energy_above_hull_meV_per_atom": 10, "magnetic_order": "antiferromagnetic"}, "notes_on_the_results": {"notes": ["The forces are those of the antiferromagnetic state that was calculated, at 0 K. Its spins then have less symmetry than the crystal, so the fit averages the force constants over their domains, and misses the harmonic forces by 0.9%. Heat that the spins carry is left out, and so is their scattering of phonons. That scattering would lower the lattice's part, above all where the spins are disordered. In our test at 300 K, MnF₂, MnO and MnTe, and NiO and Fe₂O₃ with a U, came out at 0.7 to 1.4 times their measured conductivities, but Cr₂O₃ at 3.4 times.", "The conductivity would be 4% higher without four-phonon scattering, and 1% lower in the relaxation-time approximation.", "Our own correction for the longest sound waves, which phono3py's mesh samples poorly, gives 9% of the conductivity.", "By the fitted force constants, the lowest optical mode at Γ is 129 cm⁻¹, with 100% of its kinetic energy on O (55% on O1 and 45% on O2); and the lowest mode of the waves that double the cell, at q = (1, 0, 1/2), is 97 cm⁻¹, moving the atoms mostly along b, with 74% of its kinetic energy on Sb and 26% on O (18% on O1). A mode can be low because its atoms are heavy, so these shares needn't show which atom is held most loosely.", "A separate calculation of its harmonic spectrum, by frozen waves, found no imaginary mode at its own wavevectors.", "The remaining notes are on the crystal's structure and ground state.", "The crystal lies 10 meV per atom above another structure of this formula, one built by analogy with a form of VSbO₄, in space group I4_1md."]}, "run_times": {"this_property": ["Drawing of randomly displaced supercells: 2 s on 4 vCPUs (AMD EPYC).", "r²SCAN+U single point, 59 runs (spin-polarised): from 12 s (36 atoms, 18 k-points) to 60 s (60 atoms, 3×3×3 k-mesh) on 16 vCPUs, summing to 24 min.", "r²SCAN+U single point, 20 runs (spin-polarised): from 37 s (36 atoms, 18 k-points) to 2.3 min (36 atoms, 24 k-points) on 4 vCPUs, summing to 24 min.", "r²SCAN+U single point (60 atoms, 12 k-points, spin-polarised): 3 s on one H100 GPU.", "PBEsol+U single point, 2 runs (12 atoms, spin-polarised): 10 s (72 k-points) and 22 s (280 k-points) on 4 vCPUs.", "PBEsol+U relaxation (12 atoms, 72 k-points, spin-polarised, 5 steps): 17 s on 4 vCPUs (Intel Xeon Platinum 8488C).", "PBEsol+U single point with band energies (12 atoms, 280 k-points, bands at 158 k-points, spin-polarised): 12 s on 16 vCPUs (AMD EPYC).", "PBEsol+U single point with band energies, 2 runs (12 atoms, 280 k-points, spin-polarised): 11 s (bands at 31 k-points) and 40 s (bands at 20 k-points) on 4 vCPUs.", "PBEsol+U DFPT permittivity and Born charges with their ground state (12 atoms, 180 k-points, 720-point k-mesh for the field's response in a reduced basis, 1,008-point k-mesh for the sum of the electric susceptibility, spin-polarised): 3.4 min on 16 vCPUs (AMD EPYC).", "phono3py and FourPhonon, phonon Boltzmann transport with three-phonon scattering and randomly sampled four-phonon processes, after a fit of force constants to given forces (6 atoms, 2,142 three-phonon q-points): 5.0 min on 16 vCPUs (AMD EPYC).", "Together these used 10 vCPU-hours and 3 s of an H100."]}}